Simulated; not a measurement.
{"step": "Ir(EtCp)* + H* → Ir* + EtCpH*", "abbreviations": {"EtCpH": "1-ethylcyclopentadiene, C7H10", "EtCp": "ethylcyclopentadienyl, C7H9"}, "face": "IrSi(011)", "about": "Part of a network of reactions for the thermal atomic layer deposition of IrSi on itself. The slab was cut from the crystal at rev-vdW-DF2's lattice (a = 5.556, b = 3.295, c = 6.265 Å), and is 7.4 Å thick, with its lowest 50% of atoms held and Si outermost. In rev-vdW-DF2 it had the lowest surface energy, by only 1 to 3%, of 38 endings of 9 low-index faces that aren't polar, each in its smallest cell, at chemical potentials midway between those of the film's equilibria with its two neighbouring solids. In rev-vdW-DF2's tests of this slab with Cl, CO and an adatom, a finer k-mesh than the energies' moved an energy of adsorption by up to 0.03 eV (1.6%), and more held layers by 0.07 eV (4.1%), where the percentages are of those energies' mean size.", "method": "Plane-wave PAW DFT in our DFT code. rev-vdW-DF2 made the structures and vibrations, from starts that learned potentials proposed, and r²SCAN+rVV10, optB88-vdW and RPBE are single points on those structures. optB88-vdW is close kin to rev-vdW-DF2, so their agreement shows little, and RPBE has no dispersion, so it binds large fragments too weakly. A star marks what is adsorbed. Each fragment is alone in its cell on a clean face, where a film that grows is crowded and rough. Energies are electronic, with no zero-point energy unless they say so. The slab is Ir48Si48, with its lowest 48 atoms held, in a cell of 1.57 nm² by 25 Å, with a dipole correction. Its k-mesh is 2×2 shifted for structures and 2×2 shifted for energies, which are extrapolated from a Gaussian smearing of 0.2 eV. Each energy had a search for lower electronic states. rev-vdW-DF2's also tested for a magnet, and the other methods have spin only where it found one. Wavenumbers are with the slab held still, so by the reduced mass the stretch of a bond to one of its atoms is too low, by up to about half where that atom is much the lighter. Reactants and products are each at their lowest found, and apart, from runs that aren't among those timed here. Atoms count as bonded within 1.22 times the sum of their covalent radii plus 0.1 Å, and hollows of different stacking aren't told apart.", "search": "The learned potential PET-MAD began 64 scans, and refined the lowest. Another learned potential climbed from 32 copies of the lowest tops. DFT tried 2 of the lowest paths, and a lower one may exist. Moves between sites and conformers are taken to be faster than the step. One calculator jumped between all these structures, which is the likely cause of any warning on its trajectory's energy.", "known_errors": ["Against 15 barriers of small molecules on Ru, Rh, Ir and NiAl, derived from measurements (three are those of functionals that match molecular beams, one of them RPBE), the mean absolute error was 0.41 eV (46% of the mean size) in rev-vdW-DF2, 0.50 (55%) in r²SCAN+rVV10, 0.35 (39%) in optB88-vdW and 0.16 (18%) in RPBE. On average rev-vdW-DF2 put the 7 from the gas 0.56 eV (77%) too low, the 5 splittings on the surface 0.29 eV (31%) too low and the 3 recombinations 0.28 eV (22%) too high. In rev-vdW-DF2, 29 differences between them of over 0.2 eV (0.87 on average) were 58% off, and 86% had the right sign. So rev-vdW-DF2 missed our pass mark (0.2 eV and 25%, with differences under 50% off and 85% right in sign). RPBE met it. Trends between faces are barely tested. No measured case had a halogen, a precursor or a large ligand, or was on Mo or a silicide.", "In all 26 whole reactions that were checked against tabulated enthalpies (of metal halides, carbonyls and RuO₄), all four methods put the way from the gaseous precursor to the film too far uphill, by a mean 1.6 to 1.9 eV a molecule (47% to 57% of the mean size). Their spread doesn't show this error, and how it's shared among the steps is unknown.", "A random 162 steps were searched again on PET-MAD alone, about three times as hard and from another seed. In rev-vdW-DF2 its top was over 0.1 eV lower (about 14% of a typical barrier) in 24, and that much higher in 11. Only 10 of the lower ones were converged saddles that lead to the products, and those were at most 0.5 eV lower.", "As a test of the program alone, VASP made r²SCAN+rVV10 single points on the same structures for 1099 steps of smaller fragments without spin. Its barriers differed from our DFT code's by a mean 0.004 eV (0.6% of their mean size), and by at most 0.03."], "outcome": "The top is a saddle that was converged on DFT's forces, with a negative curvature along its mode. DFT relaxations from its two sides gave the structures before and after it. Those could stop at 0.05 eV/Å, so either may be a shelf and no true minimum. It's the highest point of a path of several stages, not all of which DFT followed.", "top_above_the_reactants_eV": {"rev-vdW-DF2": 2.48, "r²SCAN+rVV10": 2.86, "optB88-vdW": 2.4, "RPBE": 2.92, "range": "0.52 eV, 20% of their mean size (0.46 eV without RPBE)"}, "reaction_energy_eV": {"rev-vdW-DF2": 1.03, "r²SCAN+rVV10": 1.41, "optB88-vdW": 0.88, "RPBE": 1.53, "range": "0.65 eV, 54% of their mean size (0.53 eV without RPBE)", "signs": "agree"}, "rates": {"about": "By transition-state theory, at kT/h over the highest in free energy of the top and the two sides, with no tunnelling, diffusion or count of equivalent paths. Where two fragments meet, a constant is per site, and is to be multiplied by both coverages. The adsorbate's atoms vibrate harmonically on a rigid slab, with imaginary modes and those under 50 cm⁻¹ raised to that, which understates the entropy of what is loosely bound.", "°C": [200, 300, 400], "forward": {"rev-vdW-DF2_zero_point_change_to_the_top_eV": -0.12, "rev-vdW-DF2_prefactor_over_the_top_at_300_°C_per_s": "1.6e+12", "log10_rate_constant_per_s": {"rev-vdW-DF2": [-12.9, -8.5, -5.4], "r²SCAN+rVV10": [-16.9, -11.8, -8.2], "optB88-vdW": [-12.0, -7.8, -4.8], "RPBE": [-17.5, -12.3, -8.7], "range": [5.5, 4.5, 3.9], "range_without_RPBE": [4.9, 4.0, 3.4]}}, "backward": {"rev-vdW-DF2_zero_point_change_to_the_top_eV": -0.22, "rev-vdW-DF2_prefactor_over_the_top_at_300_°C_per_s": "2.4e+13", "log10_rate_constant_per_s": {"rev-vdW-DF2": [0.2, 2.5, 4.2], "r²SCAN+rVV10": [0.2, 2.6, 4.3], "optB88-vdW": [-0.6, 2.0, 3.7], "RPBE": [0.9, 3.1, 4.7], "range": [1.5, 1.1, 1.0], "range_without_RPBE": [0.8, 0.6, 0.6]}}}, "in_rev-vdW-DF2": {"apart": {"Ir(EtCp)*": "Ir to 2 Ir and 2 Si", "H*": "H to 1 Ir", "Ir*": "Ir to 4 Ir and 2 Si", "EtCpH*": "C to 1 Si (×2); C to 1 Ir (×2)"}, "along_the_path": {"before": {"eV_against_the_top_on_the_structures_mesh": -0.77, "parting_Ir1–C14_Å": 2.12, "forming_C16–H18_Å": 2.93, "bonded": "Ir to 2 Ir and 1 Si; C to 1 Si; H to 1 Ir"}, "top": {"eV_against_the_top_on_the_structures_mesh": 0.0, "parting_Ir1–C14_Å": 2.09, "forming_C16–H18_Å": 1.44, "bonded": "Ir to 2 Ir and 1 Si; C to 1 Si; H to 1 Ir"}, "after": {"eV_against_the_top_on_the_structures_mesh": -1.2, "parting_Ir1–C14_Å": 2.14, "forming_C16–H18_Å": 1.1, "bonded": "Ir to 2 Ir and 1 Si; C to 1 Si"}}, "at_the_top": {"bonds_to_the_slab_Å": {"Ir1–Si(s)": [2.27], "Ir1–Ir(s)": [2.55, 2.78], "C10–Si(s)": [2.08], "H18–Ir(s)": [1.91]}, "own_bonds_Å": {"C2–C6": 1.52, "C6–C9": 1.47, "C9–C10": 1.45, "Ir1–C12": 2.15, "C10–C12": 1.52, "Ir1–C14": 2.09, "C12–C14": 1.44, "C9–C16": 1.42, "C14–C16": 1.5}, "bader_charge_e": -0.67, "bader_charges_e": {"Ir1": -0.33, "C2": 0.03, "C6": 0.01, "C9": -0.0, "C10": -0.43, "C12": -0.1, "C14": -0.09, "C16": -0.08}, "work_function_eV": {"clean": 4.95, "with_it": 4.23}, "d_band_centre_of_the_bonded_atoms_when_clean_eV": -2.12, "largest_move_of_a_slab_atom_Å": 0.27, "wavenumbers_cm-1": "912i 59 63 78 90 131 148 162 183 218 259 303 367 421 460 557 569 617 722 745 775 825 866 891 898 939 948 964 980 1035 1042 1050 1101 1136 1201 1225 1240 1269 1319 1355 1359 1368 1435 1444 1451 2596 2933 2938 2978 2997 3017 3025 3046 3078", "structure_Å": "Ir1 0.00 0.00 1.27; C2 1.90 -5.41 3.23; H3 2.73 -4.99 2.64; H4 2.02 -5.09 4.28; H5 1.99 -6.51 3.19; C6 0.55 -4.99 2.66; H7 0.47 -5.35 1.60; H8 -0.29 -5.49 3.17; C9 0.29 -3.54 2.62; C10 -0.96 -2.92 2.20; H11 -1.90 -3.44 2.42; C12 -0.84 -1.46 2.59; H13 -1.68 -1.00 3.12; C14 0.55 -1.21 2.87; H15 0.91 -0.51 3.64; C16 1.28 -2.51 2.68; H17 2.27 -2.68 3.11; H18 1.61 -2.61 1.28; Ir(s) -0.54 -1.01 -1.01; Ir(s) 1.06 1.69 -0.67; Si(s) 1.84 -0.56 0.06; Si(s) -0.80 -3.16 0.15; Ir(s) 1.54 -2.87 -0.61"}}, "run_times": ["a search for a fragment's poses with the learned potential PET-MAD (113 atoms): 1,086 s on 16 vCPUs (Intel Xeon).", "a search for a step's saddles with the learned potential PET-MAD (114 atoms): 5,231 s on 16 vCPUs (AMD EPYC).", "rev-vdW-DF2 search for a saddle and its ends in our DFT code, with the learned potential PET-MAD choosing the steps (114 atoms): 1,553 s on 16 vCPUs (AMD EPYC).", "rev-vdW-DF2 relaxation of a slab in our DFT code (96 atoms): 55 s on 16 vCPUs (AMD EPYC).", "rev-vdW-DF2 single point on a slab in our DFT code, with a search for lower electronic states, 3 runs (96 to 114 atoms): 29 to 293 s each on 16 vCPUs (AMD EPYC).", "r²SCAN+rVV10 single point on a slab in our DFT code, with a search for lower electronic states, 2 runs (96 to 114 atoms): 116 to 179 s each on 16 vCPUs (AMD EPYC).", "optB88-vdW single point on a slab in our DFT code, with a search for lower electronic states, 2 runs (96 to 114 atoms): 31 to 39 s each on 16 vCPUs (AMD EPYC).", "RPBE single point on a slab in our DFT code, with a search for lower electronic states, 2 runs (96 to 114 atoms): 21 to 33 s each on 16 vCPUs (AMD EPYC).", "searches for saddles and their ends with a learned potential, and not DFT (114 atoms): 40 s on one shared H100.", "rev-vdW-DF2 force constants of an adsorbate by finite differences in our DFT code, 3 runs (114 atoms): 693 to 1,866 s each on 16 vCPUs (AMD EPYC)."]}